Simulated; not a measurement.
{"formula": "C11H16O3", "space_group": "C222_1", "property": "band gap under pressure", "method": {"name": "r²SCAN+rVV10, from cells of slightly less and more volume with the shape and atoms relaxed, at 0 K", "program": "dft", "known_error": "In our tests of r²SCAN on nine mostly stiff crystals without moments, the gap's dE/d ln V was on average 1.0 eV from the measured one and its dE/dP 7 meV per GPa, though a soft crystal's error per GPa can be many times that."}, "notes": ["Its molecules, chains or layers are only weakly bound to one another, so the modulus, and any slope per GPa, is rough.", "The remaining notes are on the crystal's structure and ground state.", "In a crystal of molecules, the gap in r²SCAN+rVV10 was typically 35 to 45% narrower than by G₀W₀ in our tests."], "structure": {"cell": {"a": 7.553, "b": 9.828, "c": 12.216}, "sites": [["C", "4a", 0.1599, 0, 0], ["C", "8c", 0.1235, 0.0779, 0.5034], ["C", "8c", 0.1397, 0.1467, 0.3915], ["C", "8c", 0.2097, 0.4125, 0.8233], ["C", "8c", 0.2412, 0.436, 0.1947], ["C", "8c", 0.248, 0.3621, 0.0852], ["H", "8c", 0.0152, 0.1323, 0.3467], ["H", "8c", 0.0825, 0.397, 0.8646], ["H", "8c", 0.1169, 0.3657, 0.0472], ["H", "8c", 0.1369, 0.392, 0.2455], ["H", "8c", 0.135, 0.0792, 0.7397], ["H", "8c", 0.1563, 0.2559, 0.4046], ["H", "8c", 0.2017, 0.3587, 0.7452], ["H", "8c", 0.2185, 0.2455, 0.5944], ["O", "4a", 0.3196, 0, 0], ["O", "8c", 0.0599, 0.1004, 0.9584]], "relaxed_in": "r²SCAN+rVV10", "starting_structure": "a measured one from the Crystallography Open Database"}, "values": {"gap_slope_with_pressure_meV_per_GPa": -116, "gap_slope_with_log_volume_eV": 1.64, "least_direct_gap_slope_with_log_volume_eV": 1.69, "hydrostatic_bulk_modulus_GPa": 14.1}, "ground_state": {"method": "r²SCAN+rVV10", "program": "dft", "energy_above_hull_meV_per_atom": 104, "band_gap_eV": 6.48, "magnetic_order": "none"}, "notes_on_the_results": {"notes": ["With 2% less and more volume (steps of 0.02 in ln V), and the shape and atoms relaxed, the pressure changes by +0.30 and −0.26 GPa, which is a bulk modulus of 14.1 GPa. Each 1% of volume changes a by 0.33%, b by 0.33% and c by 0.33%.", "The r²SCAN+rVV10 gap changes by −34 meV when squeezed and by +32 meV when stretched, so dE/d ln V is 1.64 eV and dE/dP is −116.3 meV per GPa.", "The least direct gap changes by −35 meV when squeezed and by +32 meV when stretched, so its dE/d ln V is 1.69 eV and its dE/dP is −119.6 meV per GPa.", "The remaining notes are on the crystal's structure and ground state.", "Its volume ends 8% smaller than in the measured structure from which it began. The calculation leaves out thermal and zero-point expansion."]}, "run_times": {"this_property": ["r²SCAN+rVV10 relaxation in a fixed cell, 8 runs (60 atoms, 96 k-points): from 15 s (2 steps) to 76 s (6 steps) on 16 vCPUs, summing to 5.5 min.", "r²SCAN+rVV10 single point with band energies, 3 runs (60 atoms, 18 k-points, bands at 26 k-points): 9 to 26 s each on 16 vCPUs, summing to 51 s.", "Together these used 1.7 vCPU-hours."]}}